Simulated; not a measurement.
{"formula": "BaSrBiSbO6", "space_group": "F-43m", "property": "elastic stiffness", "method": {"name": "r²SCAN, from the stresses under small strains with the atoms relaxed, at 0 K", "program": "dft", "known_error": "In our tests of r²SCAN on semiconductors and insulators without moments, the bulk modulus was typically 6% from the measured one (167 crystals), and the shear modulus 4%, mostly too high (57)."}, "notes": ["The values leave out spin–orbit coupling.", "The remaining notes are on the crystal's structure and ground state.", "With spin–orbit coupling a gap in r²SCAN is usually too narrow, so it needn't be nearer the real one than the gap without."], "caution": "Some of these results are doubtful; see the notes after them.", "structure": {"cell": {"a": 8.525}, "sites": [["Ba", "4a", 0, 0, 0], ["Sr", "4b", 0.5, 0.5, 0.5], ["Bi", "4c", 0.25, 0.25, 0.25], ["Sb", "4d", 0.75, 0.75, 0.75], ["O", "24g", 0.5174, 0.25, 0.25]], "relaxed_in": "r²SCAN", "starting_structure": "a calculated one from the Materials Project"}, "values": {"bulk_modulus_GPa": null, "shear_modulus_GPa": null, "young_modulus_GPa": null, "poisson_ratio": null, "elastically_stable": null, "elastic_constants_GPa": null, "density_g_per_cm3": 6.99}, "ground_state": {"method": "r²SCAN", "program": "dft", "energy_above_hull_meV_per_atom": 61, "magnetic_order": "none"}, "notes_on_the_results": {"notes": ["A strain of about 1% moves atoms by up to 0.30 Å, and that cell ends about 2 meV per atom below the relaxed crystal. So the crystal is unstable, or only a small barrier keeps it from a lower structure, and there are no reliable elastic constants. Atoms of the site Sr move furthest, one of them roughly along b, under the strain ε₂ = +1%, ε₅ = +1.5%.", "A linear fit to the stresses all the same gives, in GPa, C₁₁ = 234, C₁₂ = 62.1, C₄₄ = −26.0 (atoms relaxed under strains of about 1%). By those the crystal would be mechanically unstable, but such a fit can't show that it is. These numbers may be far off, and don't count as results.", "That fit includes the lower structure's stress, so its numbers aren't this crystal's.", "The remaining notes are on the crystal's structure and ground state.", "Another structure of this formula, one from the Materials Project in space group P-1, lies 43 meV per atom below the crystal.", "Without spin–orbit coupling, a wide gap in r²SCAN of an oxide of Bi is typically within about 10% of the measured edge of absorption."]}, "run_times": {"this_property": ["r²SCAN relaxation in a fixed cell for the elastic constants, 2 runs (10 atoms, 5×5×5 k-mesh, 8 steps): 66 to 70 s each on 4 vCPUs (Intel Xeon)."]}}